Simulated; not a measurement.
{"formula": "Bi3CuO6", "space_group": "P2/m", "property": "infrared spectrum", "method": {"name": "r²SCAN, from the harmonic vibrations at Γ and the Born charges", "program": "dft", "known_error": "In our tests of r²SCAN on 200 measured infrared and Raman lines of 41 crystals, half of the frequencies were within 1.6% and nine in ten within 7%, soft ones worst, but no intensity was compared with a measurement."}, "notes": ["By symmetry, the optical modes are 6Ag + 6Bg, seen in Raman spectra alone; and 6Au + 9Bu, seen in infrared spectra alone.", "The lines are at their harmonic, transverse frequencies. Stability away from Γ wasn't calculated. Intensities are areas, averaged over directions and for a mole of the formula as it's written. A relative one has the largest as 100, and is null where symmetry forbids the line. Brackets give the direction of the field that is absorbed. Only the main shares of the kinetic energy are given. A line with no motion named may still stretch bonds.", "The remaining notes are on the crystal's structure and ground state.", "r²SCAN binds monovalent Cu in oxides too weakly against divalent Cu and the metal, by about 0.1 eV for each Cu atom in our test against measurement. So it makes Cu₂O unstable against CuO and Cu, though the real one is stable.", "The ground state's two gaps alone don't show whether spin–orbit coupling has inverted the bands.", "r²SCAN puts Cu's and Ag's filled d levels too high, so such a compound's gap is typically 0.8 to 1.5 eV too narrow, and can close."], "caution": "Some of these results are doubtful; see the notes after them.", "structure": {"cell": {"a": 3.979, "b": 5.561, "c": 6.758, "beta": 102.42}, "sites": [["Bi", "1a", 0, 0, 0], ["Bi", "2n", 0.3716, 0.5, 0.7267], ["Cu", "1c", 0, 0, 0.5], ["O", "2j", 0.5, 0.2643, 0], ["O", "4o", 0.0799, 0.233, 0.3221]], "relaxed_in": "r²SCAN", "starting_structure": "a calculated one, made by putting other elements into a structure from the Materials Project or the Crystallography Open Database and relaxing it with the learned potential PET-OMat"}, "values": {"infrared_active_lines": 15, "strongest_line_cm-1": 449, "its_intensity_km_per_mol": 1432, "total_intensity_km_per_mol": 8726, "highest_polar_longitudinal_frequency_cm-1": 616, "lines": [{"frequency_cm-1": 14, "symmetry": "Bu (⊥ b)", "relative_intensity": 9, "raman_active": false, "kinetic_energy": "Bi 85%"}, {"frequency_cm-1": 82, "symmetry": "Bu (⊥ b)", "relative_intensity": 29, "raman_active": false, "kinetic_energy": "Bi 76%"}, {"frequency_cm-1": 84, "symmetry": "Bg", "relative_intensity": null, "raman_active": true, "kinetic_energy": "Bi 94%"}, {"frequency_cm-1": 88, "symmetry": "Ag", "relative_intensity": null, "raman_active": true, "kinetic_energy": "Bi 97%"}, {"frequency_cm-1": 89, "symmetry": "Bu (⊥ b)", "relative_intensity": 30, "raman_active": false, "kinetic_energy": "Bi 41%, O 34%, Cu 25%"}, {"frequency_cm-1": 107, "symmetry": "Au (∥ b)", "relative_intensity": 38, "raman_active": false, "kinetic_energy": "Bi 56%, O 24%, Cu 20%"}, {"frequency_cm-1": 125, "symmetry": "Bu (⊥ b)", "relative_intensity": 52, "raman_active": false, "kinetic_energy": "Cu 51%, O 26%, Bi 22%", "motion": "shifts CuO₄ groups"}, {"frequency_cm-1": 143, "symmetry": "Au (∥ b)", "relative_intensity": 2, "raman_active": false, "kinetic_energy": "Bi 42%, O 41%, Cu 17%"}, {"frequency_cm-1": 160, "symmetry": "Ag", "relative_intensity": null, "raman_active": true, "kinetic_energy": "Bi 98%"}, {"frequency_cm-1": 184, "symmetry": "Bg", "relative_intensity": null, "raman_active": true, "kinetic_energy": "O 99%", "motion": "turns CuO₄ groups"}, {"frequency_cm-1": 215, "symmetry": "Bu (⊥ b)", "relative_intensity": 48, "raman_active": false, "kinetic_energy": "O 81%", "motion": "stretches Bi–O"}, {"frequency_cm-1": 236, "symmetry": "Bg", "relative_intensity": null, "raman_active": true, "kinetic_energy": "O 96%", "motion": "stretches Bi–O"}, {"frequency_cm-1": 238, "symmetry": "Au (∥ b)", "relative_intensity": 95, "raman_active": false, "kinetic_energy": "O 81%, Bi 19%", "motion": "stretches Bi–O"}, {"frequency_cm-1": 259, "symmetry": "Ag", "relative_intensity": null, "raman_active": true, "kinetic_energy": "O 97%", "motion": "turns CuO₄ groups"}, {"frequency_cm-1": 291, "symmetry": "Bu (⊥ b)", "relative_intensity": 70, "raman_active": false, "kinetic_energy": "O 63%, Cu 37%", "motion": "bends CuO₄ groups"}, {"frequency_cm-1": 294, "symmetry": "Au (∥ b)", "relative_intensity": 13, "raman_active": false, "kinetic_energy": "O 88%", "motion": "bends CuO₄ groups"}, {"frequency_cm-1": 345, "symmetry": "Bg", "relative_intensity": null, "raman_active": true, "kinetic_energy": "O 100%", "motion": "turns CuO₄ groups"}, {"frequency_cm-1": 382, "symmetry": "Bu (⊥ b)", "relative_intensity": 23, "raman_active": false, "kinetic_energy": "O 83%, Cu 15%", "motion": "bends CuO₄ groups"}, {"frequency_cm-1": 395, "symmetry": "Au (∥ b)", "relative_intensity": 18, "raman_active": false, "kinetic_energy": "O 92%", "motion": "bends CuO₄ groups"}, {"frequency_cm-1": 398, "symmetry": "Bg", "relative_intensity": null, "raman_active": true, "kinetic_energy": "O 100%", "motion": "stretches Bi–O"}, {"frequency_cm-1": 432, "symmetry": "Ag", "relative_intensity": null, "raman_active": true, "kinetic_energy": "O 100%", "motion": "bends CuO₄ groups"}, {"frequency_cm-1": 449, "symmetry": "Bu (⊥ b)", "relative_intensity": 100, "raman_active": false, "kinetic_energy": "O 87%", "motion": "stretches Bi–O"}, {"frequency_cm-1": 470, "symmetry": "Bg", "relative_intensity": null, "raman_active": true, "kinetic_energy": "O 100%", "motion": "stretches Cu–O antisymmetrically"}, {"frequency_cm-1": 531, "symmetry": "Au (∥ b)", "relative_intensity": 70, "raman_active": false, "kinetic_energy": "O 61%, Cu 38%", "motion": "stretches Cu–O antisymmetrically"}, {"frequency_cm-1": 537, "symmetry": "Ag", "relative_intensity": null, "raman_active": true, "kinetic_energy": "O 99%", "motion": "stretches Bi–O"}, {"frequency_cm-1": 577, "symmetry": "Ag", "relative_intensity": null, "raman_active": true, "kinetic_energy": "O 100%", "motion": "stretches Cu–O symmetrically"}, {"frequency_cm-1": 598, "symmetry": "Bu (⊥ b)", "relative_intensity": 13, "raman_active": false, "kinetic_energy": "O 75%, Cu 25%", "motion": "stretches Cu–O antisymmetrically"}]}, "ground_state": {"method": "r²SCAN", "program": "dft", "energy_above_hull_meV_per_atom": 56, "magnetic_order": "none"}, "notes_on_the_results": {"notes": ["The second strongest line, at 238 cm⁻¹, is 95% as strong as the strongest, so a small error could make them change places.", "The Born charges, as means over directions and each element's atoms, are 4.74 for Bi, 1.16 for Cu and −2.56 for O.", "The polar mode at 14 cm⁻¹ is so soft that a small error in the forces would move it far.", "The lowest vibration at Γ, at 14 cm⁻¹, is too near zero to tell whether the crystal would distort.", "Spin–orbit coupling may invert the bands, and these values, which leave it out, could then be far off.", "The remaining notes are on the crystal's structure and ground state.", "The crystal's relaxation began in space group P-1 with 10 atoms in the primitive cell, and ended within 0.03 Å of the higher symmetry of space group P2/m."]}, "run_times": {"this_property": ["r²SCAN DFPT Γ-point phonons, permittivity and Born charges with their ground state (10 atoms, 300 k-points, 1,200-point k-mesh for the field's response in a reduced basis): 30 min on 16 vCPUs (Intel Xeon)."]}}